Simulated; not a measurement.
{"formula": "V3Cr3Ga2", "space_group": "R32", "property": "Bader charges", "method": {"name": "r²SCAN, with Bader's analysis of the density", "program": "our DFT code", "known_error": "In our tests on over 100 crystals, our DFT code's and VASP's mean charges of an element differed by 0.01 e in the median, and by about 0.3 e at most, in perchlorates, where our DFT code's match a calculation with all the electrons."}, "notes": ["A Bader charge is not an oxidation state: in a salt it's usually smaller, and in an alloy it also counts how the atoms share the space.", "Our own script averages the atoms' charges, and gives any maximum of the density on a bond between two like atoms of a non-metal or metalloid to those atoms.", "Electrons between the atoms, as in an electride, count as an atom's unless the density has a maximum there.", "The remaining notes are on the crystal's structure and ground state.", "r²SCAN puts the magnetic metals Cr, Fe and Co too low in energy beside many of their compounds, so one that has been made can seem unstable, most of all where that element is among its competing phases.", "r²SCAN can give a metal moments that are too large, or that the real one lacks, and can choose the wrong order.", "r²SCAN's large moments on V made several metals' volumes over 5% too large in our tests."], "structure": {"cell": {"a": 6.796, "c": 8.357}, "sites": [["V", "9d", 0.7463, 0, 0], ["Cr", "9e", 0.2607, 0, 0.5], ["Ga", "6c", 0, 0, 0.2554]], "relaxed_in": "r²SCAN", "starting_structure": "a calculated one from the Open Quantum Materials Database"}, "values": {"mean_charges_e": {"V": 0.55, "Cr": 0.09, "Ga": -0.97}, "mean_basin_volumes_Å3": {"V": 12.2, "Cr": 13.4, "Ga": 17.2}}, "ground_state": {"method": "r²SCAN", "program": "our DFT code", "energy_above_hull_meV_per_atom": 42, "magnetic_order": "ferrimagnetic"}, "run_times": {"this_property": ["Our DFT code, r²SCAN single point with Bader charges (8 atoms, 864 k-points, spin-polarised): 46 s on 16 vCPUs (AMD EPYC)."]}}